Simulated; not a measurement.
{"material": "amorphous Fe₅₈B₂₄Co₁₈", "nominal_atomic_percent": {"B": 24.0, "Co": 18.0, "Fe": 58.0}, "how_its_cells_were_made": "The learned potential PET-OMat-S 1.0 cooled 4 melts of about 100 atoms (starting temperature 2300 to 2900 K) at 63 to 79 K/ps, with its pressure corrected to DFT's, to 45% of their starting temperature, and then to 300 K in a few ps. VASP, in r²SCAN at one k-point, with collinear spin from a ferromagnetic start, then relaxed each glass's atoms and volume at 0 K. So fast a quench leaves more disorder than a real glass has, and the composition may really crystallise or unmix.", "cell": "Number 3 of 4. One cell's values scatter about the glass's.", "atoms_in_the_cell": {"B": 24, "Co": 18, "Fe": 58}, "structure": {"method": "A learned potential's quench, relaxed in r²SCAN by VASP.", "cubic_cell_side_angstrom": 10.031, "positions_angstrom": {"B": [[8.22, 9.23, 6.75], [9.02, 10.01, 0.7], [4.06, 4.78, 6.97], [2.04, 3.99, 3.41], [6.59, 6.76, 2.08], [1.0, 6.79, 6.12], [7.65, 3.13, 2.1], [9.35, 6.86, 9.36], [1.91, 1.27, 7.85], [6.81, 3.54, 5.03], [2.02, 4.65, 9.67], [5.91, 3.69, 1.6], [0.33, 1.41, 5.05], [9.3, 3.75, 1.91], [5.85, 0.15, 2.07], [2.41, 9.5, 0.48], [9.36, 4.12, 6.17], [7.12, 2.99, 7.93], [7.0, 5.9, 5.14], [3.57, 6.99, 2.37], [3.2, 0.01, 4.46], [2.01, 7.09, 7.52], [5.83, 4.77, 0.07], [3.09, 2.04, 1.68]], "Co": [[1.44, 6.58, 9.34], [5.48, 1.58, 8.71], [2.15, 1.96, 3.59], [7.48, 4.56, 6.62], [6.47, 0.35, 5.98], [2.24, 1.08, 5.88], [2.13, 4.91, 7.54], [3.25, 5.56, 3.73], [5.14, 1.73, 1.21], [9.5, 8.91, 2.57], [4.89, 5.64, 1.6], [7.81, 1.08, 8.01], [3.3, 8.14, 3.95], [8.52, 9.05, 8.87], [9.1, 6.12, 5.57], [0.25, 0.76, 9.08], [9.08, 3.18, 8.2], [1.13, 9.83, 4.02]], "Fe": [[0.04, 6.78, 1.51], [0.11, 7.99, 7.61], [7.74, 5.13, 1.34], [7.08, 8.07, 5.38], [3.88, 5.6, 9.03], [2.11, 9.24, 8.46], [3.56, 0.14, 2.24], [1.03, 0.77, 1.54], [3.95, 7.84, 7.99], [1.86, 8.37, 2.11], [7.86, 0.95, 2.12], [4.33, 1.67, 4.87], [4.68, 8.55, 5.87], [5.66, 6.39, 6.92], [7.9, 7.11, 7.51], [4.0, 0.38, 7.32], [6.22, 8.97, 7.86], [4.11, 3.43, 2.9], [7.99, 7.76, 0.78], [3.27, 7.58, 0.39], [8.47, 0.3, 4.57], [6.84, 9.99, 0.18], [1.47, 3.25, 1.45], [3.24, 6.39, 5.89], [5.15, 8.22, 1.78], [9.16, 2.21, 0.55], [9.7, 2.13, 3.23], [5.14, 4.65, 5.24], [5.41, 6.89, 3.98], [5.34, 9.72, 3.99], [0.34, 5.04, 2.95], [2.11, 8.66, 6.01], [7.68, 5.16, 8.96], [3.44, 2.82, 7.67], [8.54, 4.14, 4.13], [4.52, 9.55, 9.77], [8.29, 6.67, 3.41], [0.87, 2.84, 6.61], [5.91, 6.99, 9.67], [0.45, 8.65, 0.13], [5.83, 2.49, 6.45], [2.35, 5.5, 1.5], [3.02, 3.59, 5.36], [6.95, 2.93, 9.99], [1.05, 4.83, 5.21], [1.13, 7.04, 4.0], [2.9, 1.32, 9.75], [9.97, 4.76, 0.16], [8.39, 2.29, 5.85], [9.91, 5.43, 7.74], [6.42, 4.78, 3.29], [7.21, 8.73, 2.87], [9.55, 8.35, 5.22], [3.91, 3.55, 0.27], [5.54, 4.17, 8.21], [1.23, 2.9, 9.06], [0.02, 0.32, 6.8], [6.31, 2.19, 3.58]]}}, "density": {"method": "The volume that VASP's r²SCAN gave after the learned potential's quench.", "known_error": "Against 31 measured amorphous metals it was 3% high on average, and its root-mean-square error in a change was 9%.", "g_per_cm3": 7.5}}